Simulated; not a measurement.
{"formula": "BaAu2GaGe", "space_group": "P4/nmm", "property": "Bader charges", "method": {"name": "r²SCAN, with Bader's analysis of the density", "program": "our DFT code", "known_error": "In our tests on over 100 crystals, our DFT code's and VASP's mean charges of an element differed by 0.01 e in the median, and by about 0.3 e at most, in perchlorates, where our DFT code's match a calculation with all the electrons."}, "notes": ["Sites are numbered by element in the order of the structure's list, and are given only where an element's atoms differ by 0.05 e or more.", "A Bader charge is not an oxidation state: in a salt it's usually smaller, and in an alloy it also counts how the atoms share the space.", "Our own script averages the atoms' charges, and gives any maximum of the density on a bond between two like atoms of a non-metal or metalloid to those atoms.", "Electrons between the atoms, as in an electride, count as an atom's unless the density has a maximum there.", "The values leave out spin–orbit coupling."], "structure": {"origin_choice": 2, "cell": {"a": 4.738, "c": 10.193}, "sites": [["Ba", "2c", 0.25, 0.25, 0.2554], ["Au", "2a", 0.75, 0.25, 0], ["Au", "2c", 0.25, 0.25, 0.6248], ["Ga", "2c", 0.25, 0.25, 0.8853], ["Ge", "2b", 0.75, 0.25, 0.5]], "relaxed_in": "r²SCAN", "starting_structure": "a calculated one from the Open Quantum Materials Database"}, "values": {"mean_charges_e": {"Ba": 1.33, "Au": -0.88, "Ga": 0.39, "Ge": 0.06}, "charges_of_unlike_sites_e": {"Au1": -0.84, "Au2": -0.93}, "mean_basin_volumes_Å3": {"Ba": 25.3, "Au": 26.3, "Ga": 16.9, "Ge": 19.7}}, "ground_state": {"method": "r²SCAN", "program": "our DFT code", "energy_above_hull_meV_per_atom": 16, "magnetic_order": "none"}, "run_times": {"this_property": ["Our DFT code, r²SCAN single point with Bader charges (10 atoms, 384 k-points): 37 s on 4 vCPUs (AMD EPYC)."]}}